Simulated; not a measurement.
{"property": "capture of carriers at a defect's level", "host": "diamond", "formula": "C", "space_group": "Fd-3m", "defect": "Na on a site of C", "symbol": "Na_C", "level": "(-1/-2)", "series": ["Capture at the levels of Na_C in diamond", "Capture at the (-1/-2) level of Na_C in diamond, alone and with a neighbouring defect", "Capture at the (-1/-2) level of defects on a site of C in diamond", "Capture at the (-1/-2) level of Na on a group-IV site, in several hosts"], "method": "Every value is calculated by DFT, and not measured, in our plane-wave PAW DFT code. Each is under its method's name: the screened hybrid HSE06; DD-r²SCAN, which is r²SCAN with a share of 1/ε∞ = 0.173 of unscreened exact exchange; the middle-range hybrid HISS; or plain r²SCAN, whose gap is too narrow. The cell has 216 sites, on r²SCAN's lattice, with a shifted 2×2×2 k-mesh and smooth cutoffs centred on 390 eV (HSE06, DD-r²SCAN, HISS and r²SCAN). Each charge's start came from a search of many sites, shapes and spins in r²SCAN and HSE06. HSE06 relaxed those starts. To find two states that a downhill path joins, one charge's structure is then given the other charge and relaxed. Each method relaxed both states at those spins, and followed each along the line through the minima, with closed shells kept unpolarised. Lower electronic states were searched for at both minima's structures, and not at the other points. The points take a looser SCF tolerance than the default, which moved a test's energy by under 0.2 meV. Where the carrier leaves its orbital on the defect, the difference of the two curves is extended as a straight line. Levels have Kumagai and Oba's correction (Phys. Rev. B 89, 195205), and count from that method's own band edges. Cross-sections follow Alkauskas, Yan and Van de Walle (Phys. Rev. B 90, 075202), on each method's anharmonic curves. All take HSE06's electron–phonon coupling with the bands within 26 meV of the edge, uncorrected for the cell's charge, and a point charge's Sommerfeld factor at HSE06's harmonic mean mass. That analysis is by our own code. There is no spin–orbit coupling, dispersion term, vibrational entropy or narrowing of the gap by vibrations.", "lab_check": {"result": "This kind missed most of the marks that were set before it was compared with measurements. Only its levels passed. The figures are HSE06's, mostly for Si, Ge and GaN, and no gate oxide or silicon nitride was checked.", "levels": "Passed in HSE06 and DD-r²SCAN, and missed in the other two. 55 of 57 were found, and missed by 0.13 eV on average (10% of the gap), and by up to 0.67. DD-r²SCAN's missed by 0.13, HISS's by 0.18 and r²SCAN's by 0.28. Differences within a host missed by 0.14 eV, which is 90% of their mean size, though those over 0.2 eV had the right sign in 93% of pairs. The only three in oxides (Ga₂O₃ and ZnO) were all about 0.4 eV too shallow (34 to 71% of their depth). HSE06's gaps of GaN and AlN are 8% too narrow, and the other hybrids' 5 to 16% too wide. Oxides' gaps may be further off.", "relaxation_energies": "Missed. 20 were too large by 0.17 eV on average (53% of the measured mean), as an offset and not a factor, and the other hybrids' were larger still. In GaN about 0.07 eV of that comes from how the measured ones are defined. Changes within a host were good to 28%, and those over 0.1 eV had the right sign in 96% of pairs. Ten phonon energies were 37% too low, largely as they leave out the ions beyond the cell.", "light": "Missed. All 16 energies were too low, by 0.45 eV on average (17%; DD-r²SCAN's missed by 12% and HISS's by 11%) and by up to 1.3 in ZnO, though changes over 0.2 eV within a host all had the right sign. Ten widths in GaN were within 11% on average, but their order was unreliable.", "cross_sections": "Missed badly. 30 of 44 got a value. The 16 that release under three times their relaxation energy were off by a median factor of 10, and by up to 10⁵. The other 14 were off by a median factor of about 6,000, and by up to 10¹⁰ or more, nearly all too low, as were all 7 at attractive centres.", "barriers": "Missed. The cross-sections' own had a value for only 11, which missed by 0.02 eV on average, or as much as their size. Of the 16 classical barriers on the curves, 8 were under 0.1 eV, and the rest were 0.12 to 2.3 eV. So a high barrier or a small cross-section here doesn't show that the real capture is slow."}, "known_error": "A random sample, of 69 levels of 25 defects, was repeated in HSE06 in a cell about twice as large, at one k-point. In gaps over 2 eV the levels moved by 0.3% of the gap on average, the relaxation energies by 1.5% of their mean and the barriers by 5% of theirs. In narrower gaps those were 1.3%, 7% and 27%, the last mostly in a few cases. Cross-sections typically moved under twofold, but at worst by over 10⁵ (in Ge). By the later, fuller set of those repeats, about one in nine distances between the minima, and one in seven Huang–Rhys factors, moved by 10% or more. Searching 26 crossings in all coordinates changed their barriers by about 20% of their mean, and lowered 5 by over 0.1 eV. In a small cell, VASP's HSE06 repeated 172 sums of the two relaxation energies to 0.3% of their mean in the wider gaps, and to 0.5% in the narrower. In one more it ended in another electronic state, and was 55% higher. A barrier that rests on an extended curve is rough. Searching 47 defects again, with three times the random moves, found a state that was over 0.1 eV lower at 5 of their 154 stable charges (3%), all in oxides.", "definitions": "Q is the mass-weighted distance along the straight line from the higher charge's minimum (x = 0) to the lower's (x = 1). A charge's relaxation energy is its energy at the other's structure above its own minimum. Its phonon energy is from the cell's curvature along Q about that minimum, and its Huang–Rhys factor counts the phonons in its relaxation. A barrier on the curves is the least classical energy at which the two states meet, with the carrier at its band's edge. Tunnelling or a crossing off the line can make a real activation energy far lower, and a repulsive centre's field adds to it. Marcus's is (released − λ)²/4λ, for the mean relaxation energy λ, where the two are within twofold. A capture is inverted if it releases more than the final charge's relaxation energy. Light's energies are vertical ones, between the level and that band's edge. They're given where they lie in the gap and both charges keep the carrier on the defect, and don't show that it glows. A width is at half height, for a Gaussian. It takes one vibration along the line for all those in the cell, and so is narrower than they would give wherever soft and stiff ones both take part. A cross-section is for direct capture by many phonons alone, into one final structure, and is the coefficient over √(3kT/m), with the density-of-states mass. It leaves out capture through excited or hydrogen-like states, other vibrations, Auger capture and light, so a real one can be far larger. The carrier is taken to be in its band, though many oxides trap holes by themselves. A host's atom between the sites, with an empty site beside it, has sometimes just swung aside by about 1 Å, with its bonds whole. A small v is a vacancy.", "notes_with_values_in_HSE06_unless_they_name_another_method": ["Some of these results are doubtful; see the notes after them."], "band_gap_eV": {"HSE06": 5.29, "DD-r²SCAN": 5.59, "HISS": 6.02, "r²SCAN": 4.36}, "level_above_valence_band_eV": {"HSE06": 4.06, "DD-r²SCAN": 4.24, "HISS": 4.49, "r²SCAN": 3.58}, "distance_between_the_minima_u½Å": {"HSE06": 0.76, "DD-r²SCAN": 0.94, "HISS": 0.98, "r²SCAN": 0.7}, "longest_move_of_an_atom_Å": {"HSE06": 0.13, "DD-r²SCAN": 0.16, "HISS": 0.17, "r²SCAN": 0.12}, "states": [{"charge": -1, "net_spin_μB": 2, "structure_in_HSE06": "One Na lies on a 4-fold site of C, with 12 C at 1.87 to 2.57 Å. Only an atom's twelve nearest neighbours are counted, and others may be as near as the last.", "relaxation_energy_eV": {"HSE06": 0.1, "DD-r²SCAN": 0.14, "HISS": 0.17, "r²SCAN": 0.04}, "phonon_energy_meV": {"HSE06": 39, "DD-r²SCAN": 38, "HISS": 40, "r²SCAN": 38}, "Huang_Rhys_factor": {"HSE06": 2.5, "DD-r²SCAN": 3.6, "HISS": 4.1, "r²SCAN": 1.2}}, {"charge": -2, "net_spin_μB": 1, "structure_in_HSE06": "One Na lies on a 4-fold site of C, with 12 C at 1.85 to 2.56 Å. Only an atom's twelve nearest neighbours are counted, and others may be as near as the last.", "relaxation_energy_eV": {"HSE06": 0.1, "DD-r²SCAN": 0.14, "HISS": 0.16, "r²SCAN": 0.05}, "phonon_energy_meV": {"HSE06": 39, "DD-r²SCAN": 37, "HISS": 38, "r²SCAN": 36}, "Huang_Rhys_factor": {"HSE06": 2.5, "DD-r²SCAN": 3.8, "HISS": 4.3, "r²SCAN": 1.3}}], "electron_capture": {"reaction": "Na_C(-1) + e⁻ → Na_C(-2)", "centre": "repulsive", "energy_released_eV": {"HSE06": 1.23, "DD-r²SCAN": 1.34, "HISS": 1.53, "r²SCAN": 0.78}, "barrier_rests_on_an_extended_curve_in": "HSE06 and DD-r²SCAN", "barrier_on_the_curves_eV": {"HSE06": "over 2.5", "DD-r²SCAN": "over 2.5", "HISS": "not found, as the level stops moving", "r²SCAN": "not found, as the level stops moving"}, "Marcus's_barrier_eV": {"HSE06": "over 2.5", "DD-r²SCAN": "over 2.5", "HISS": "over 2.5", "r²SCAN": "over 2.5"}, "emitted_light_eV": {"HSE06": 1.14, "DD-r²SCAN": 1.2, "HISS": 1.37, "r²SCAN": 0.73}, "its_width_at_0_K_eV": {"HSE06": 0.11, "DD-r²SCAN": 0.16, "HISS": 0.18, "r²SCAN": 0.06}, "absorbed_light_that_frees_the_carrier_eV": {"HSE06": 1.33, "DD-r²SCAN": 1.48, "HISS": 1.7, "r²SCAN": 0.82}, "doubts_on_the_cross_section": "In HSE06 the capture releases over three times its relaxation energy, where one vibration gives far too little, and other routes usually take over. The coupling is that of one of several orbitals of nearly the same energy, so the carrier's own may differ.", "direct_multiphonon_cross_section_at_300_K_cm²": {"HSE06": "under 1e-24", "DD-r²SCAN": "under 1e-24"}, "in_HSE06": {"coupling_eV_per_u½Å": 0.026, "coupling_taken_at": "Na_C(-2)", "Sommerfeld_factor_at_300_K": 0.00065}}, "hole_capture": {"reaction": "Na_C(-2) + h⁺ → Na_C(-1)", "centre": "attractive", "energy_released_eV": {"HSE06": 4.06, "DD-r²SCAN": 4.24, "HISS": 4.49, "r²SCAN": 3.58}, "barrier_rests_on_an_extended_curve_in": "HSE06, DD-r²SCAN, HISS and r²SCAN", "barrier_on_the_curves_eV": {"HSE06": "over 2.5", "DD-r²SCAN": "over 2.5", "HISS": "over 2.5", "r²SCAN": "over 2.5"}, "Marcus's_barrier_eV": {"HSE06": "over 2.5", "DD-r²SCAN": "over 2.5", "HISS": "over 2.5", "r²SCAN": "over 2.5"}, "emitted_light_eV": {"HSE06": 3.96, "DD-r²SCAN": 4.1, "HISS": 4.32, "r²SCAN": 3.53}, "its_width_at_0_K_eV": {"HSE06": 0.13, "DD-r²SCAN": 0.15, "HISS": 0.17}, "absorbed_light_that_frees_the_carrier_eV": {"HSE06": 4.16, "DD-r²SCAN": 4.38, "HISS": 4.65, "r²SCAN": 3.62}, "doubts_on_the_cross_section": "In HSE06 the capture releases over three times its relaxation energy, where one vibration gives far too little, and other routes usually take over. An attractive centre often captures much faster through its hydrogen-like states.", "direct_multiphonon_cross_section_at_300_K_cm²": {"HSE06": "under 1e-24", "DD-r²SCAN": "under 1e-24", "HISS": "under 1e-24", "r²SCAN": "under 1e-24"}, "in_HSE06": {"coupling_eV_per_u½Å": 0.01, "coupling_taken_at": "Na_C(-1)", "Sommerfeld_factor_at_300_K": 32.0}}, "agreement_between_methods": {"the_level_lies": {"in the gap's upper half": "HSE06, DD-r²SCAN, HISS and r²SCAN"}, "the_lower_barrier_on_the_curves_is": {"neither, within 0.05 eV or both too high": "HSE06 and DD-r²SCAN"}, "the_electron's_capture_is": {"inverted": "HSE06, DD-r²SCAN, HISS and r²SCAN"}, "the_hole's_capture_is": {"inverted": "HSE06, DD-r²SCAN, HISS and r²SCAN"}, "range_of_λ_among_the_hybrids_as_percent_of_its_mean": 51}, "atoms_in_HSE06": {"orbital_that_takes_the_carrier": "By Löwdin's projections at x = 0.5 and one k-point, which can make like atoms differ, it has 48% on C1 (mostly p), 12% on C4 (mostly p) and 8% on C3 (mostly p), and 3% on the half of the atoms that is furthest from the defect.", "bonds_and_near_distances_that_change_most_Å_from_-1_to_-2": ["C10–Na1 3.005 → 2.887", "C9–Na1 3.005 → 2.887", "C7–Na1 2.570 → 2.462", "C5–Na1 2.451 → 2.557", "C6–Na1 2.451 → 2.557", "C8–Na1 2.660 → 2.557"], "columns": "atom | place at x = 0, in Å from the defect's middle | move to x = 1, in Å | moments at x = 0 and 1, in μB", "nearest_atoms": ["Na1 | 0.00 0.00 0.00 | 0.09 0.07 0.07 | 0.11 0.06", "C1 | -0.96 -1.13 -1.13 | 0.04 0.06 0.06 | 0.46 0.03", "C2 | -0.96 1.13 1.13 | -0.03 0.01 0.01 | 0.46 0.47", "C3 | 1.21 -1.06 1.06 | 0.02 -0.02 0.01 | 0.09 0.03", "C4 | 1.21 1.06 -1.06 | 0.02 0.01 -0.02 | 0.09 0.03", "C5 | -1.65 -0.02 -1.81 | 0.00 -0.02 0.01 | 0.03 0.00", "C6 | -1.65 -1.81 -0.02 | 0.00 0.01 -0.02 | 0.03 0.00", "C7 | 0.15 1.81 1.81 | -0.01 0.00 0.00 | 0.03 0.03", "C8 | 1.96 -0.03 1.80 | 0.01 -0.01 0.00 | 0.01 0.00", "C9 | 1.05 2.67 0.89 | 0.00 0.00 0.00 | 0.01 0.01", "C10 | 1.05 0.88 2.67 | 0.00 0.00 0.00 | 0.01 0.01"]}, "curves_in_HSE06": {"columns": "x | Q in u½Å | the cell's energy in eV above its own minimum, of Na_C(-1) | of Na_C(-2). Brackets mark a point that the curve leaves out, as one charge's electrons are changing their state there or before it, and a dash one that wasn't obtained.", "points": ["-4.09 | -3.12 | 2.635 | –", "-3.16 | -2.41 | 1.437 | –", "-2.21 | -1.69 | 0.639 | –", "-1.17 | -0.89 | 0.161 | (0.261)", "0.00 | 0.00 | 0.000 | 0.096", "0.25 | 0.19 | 0.006 | 0.057", "0.50 | 0.38 | 0.025 | 0.026", "0.75 | 0.57 | 0.056 | 0.007", "1.00 | 0.76 | 0.097 | 0.000", "2.16 | 1.65 | (0.206) | 0.153", "3.27 | 2.50 | – | 0.625", "4.32 | 3.30 | – | 1.429", "5.35 | 4.09 | – | 2.633"]}, "host_crystal": {"primitive_cell_Å": ["0.0000 1.7799 -1.7799", "-1.7799 -1.7799 0.0000", "0.0000 1.7799 1.7799"], "supercell_matrix": [[-3, 0, 3], [-3, 0, -3], [-3, -6, -3]], "nearest_image_Å": 10.7, "means_over_directions_in_r²SCAN": {"optical_permittivity": 5.78, "static_permittivity": 5.78}, "masses_of_one_band_and_valley_in_HSE06": {"electron": {"density_of_states": 0.48, "harmonic_mean": 0.37}, "hole": {"density_of_states": 0.61, "harmonic_mean": 0.33}}}, "notes_on_the_results": {"notes_with_values_in_HSE06_unless_they_name_another_method": ["In the search for starts Na_C(-1) had another spin within 0.1 eV, so its spin is undecided.", "In HISS and r²SCAN the level stops moving along the line before it reaches the conduction band. An excited state, which an extended curve may follow, or other motions could still take it there, so this doesn't show that electrons are captured slowly.", "In r²SCAN the carrier moves to other atoms on the way to the conduction band, and the curves follow it. Its first orbital might still reach the band.", "In r²SCAN the curves leave out one or more points at or between the minima, from where the energy or slope breaks from their trend, so barriers beyond that are less sure."]}, "run_times": ["HSE06 relaxation and search for lower electronic states in our DFT code, 3 runs (216 atoms): 28 to 37 s each on one H100.", "HSE06 in our DFT code: both charges' relaxations, the points of both curves, and the searches for lower electronic states (216 atoms): 253 s on one H100.", "HSE06 relaxation of the perfect supercell, and band edges in the primitive cell, in our DFT code (216 atoms): 9 s on one H200.", "HSE06 electron–phonon couplings with the band edges in our DFT code (216 atoms): 135 s on one H100.", "DD-r²SCAN in our DFT code: both charges' relaxations, the points of both curves, and the searches for lower electronic states (216 atoms): 266 s on one H100.", "DD-r²SCAN relaxation of the perfect supercell, and band edges in the primitive cell, in our DFT code (216 atoms): 15 s on one H200.", "HISS in our DFT code: both charges' relaxations, the points of both curves, and the searches for lower electronic states (216 atoms): 242 s on one H100.", "HISS relaxation of the perfect supercell, and band edges in the primitive cell, in our DFT code (216 atoms): 27 s on one H200.", "r²SCAN in our DFT code: both charges' relaxations, the points of both curves, and the searches for lower electronic states (216 atoms): 1,414 s on 32 vCPUs (AMD EPYC 9755).", "r²SCAN relaxation of the perfect supercell, and band edges in the primitive cell, in our DFT code (216 atoms): 27 s on 32 vCPUs (Intel Xeon)."]}